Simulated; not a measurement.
{"formula": "Ti5MnIr6", "space_group": "Immm", "property": "Mössbauer parameters", "of": {"nucleus": "193Ir"}, "method": {"name": "r²SCAN", "program": "dft", "known_error": "These runs use the DFT code's usual PAW data, as the ground state did."}, "notes": ["The hyperfine field rests on the calculated magnetic order, leaves out its orbital and dipolar parts, which can be as large, and isn't given as a value. It has hardly been tested at this nucleus, and may be several times off.", "Spin–orbit coupling is left out, which can move the gradients at and beside Ir. In our tests it moved some heavy elements' by next to nothing, and Bi's in Bi₂Se₃ by over half.", "The gradients are those of the magnetic state, whose order, uneven filling of the orbitals or slight distortion can give a site a gradient or an asymmetry that the structure's symmetry forbids.", "Where the asymmetry is near 1, the signs and Vzz's axis say little.", "A range runs over a site's atoms, which the magnetic state makes differ.", "The remaining notes are on the crystal's structure and ground state.", "r²SCAN can give a metal moments that are too large, or that the real one lacks, and can choose the wrong order."], "caution": "Some of these results are doubtful; see the notes after them.", "values": {"sites": {"Ir1": {"isomer_shift_mm_per_s": 1.11, "quadrupole_splitting_mm_per_s": 0.2, "Vzz_1e21_V_per_m2": 1.13, "asymmetry": 0.99, "contact_hyperfine_field_T": null}, "Ir2": {"isomer_shift_mm_per_s": 1.18, "quadrupole_splitting_mm_per_s": 1.24, "Vzz_1e21_V_per_m2": 7.89, "asymmetry": {"from": 0.3, "to": 0.35}, "contact_hyperfine_field_T": null}}, "mean_isomer_shift_mm_per_s": 1.16}, "structure": {"cell": {"a": 4.169, "b": 6.863, "c": 12.376}, "sites": [["Ti", "2a", 0, 0, 0], ["Ti", "4i", 0, 0, 0.3501], ["Ti", "4j", 0.5, 0, 0.1789], ["Mn", "2d", 0.5, 0, 0.5], ["Ir", "4h", 0, 0.2745, 0.5], ["Ir", "8l", 0, 0.2353, 0.1679]], "relaxed_in": "r²SCAN", "starting_structure": "a guess, made by putting other elements into another crystal's structure, and relaxing or resizing it with learned potentials"}, "ground_state": {"method": "r²SCAN", "program": "dft", "energy_above_hull_meV_per_atom": 4, "magnetic_order": "antiferromagnetic"}, "notes_on_the_results": {"notes": ["The parameters are for atoms at rest. Velocities are for the γ ray of 73 keV. The splitting has the sign of eQVzz, for the ground level's tabulated quadrupole moment Q of +751 mb (Stone, IAEA, INDC(NDS)-0833, 2021). A site's number counts its element's sites in the structure's order.", "At Ir1, a coarser mesh of k-points changes the quadrupole splitting by 0.03 mm/s.", "At Ir1 the asymmetry is so near 1 that the quadrupole splitting and Vzz have no sign.", "At Ir1 the calculation gives a contact hyperfine field of size 31.5 T.", "At Ir2 the calculation gives a contact hyperfine field of size 18.7 T.", "By Löwdin's projections in the DFT code, Ir1's d orbitals hold 8.02 electrons, and dxy + dx²−y² − (dxz + dyz)/2 − dz² is −0.08, with z along the axis of Vzz; Ir2's d orbitals hold 8.01 electrons, and dxy + dx²−y² − (dxz + dyz)/2 − dz² is −0.05, with z along the axis of Vzz. These counts move charge from anions to cations, so they compare only between sites with like neighbours, and to about 0.03 electron. A positive imbalance makes Vzz more positive, but uneven p orbitals, which aren't counted, often outweigh it.", "The isomer shift is against Ir metal, from the density at the nucleus by a straight line that is fitted to the measured shifts of 7 sites. So few sites make the known error itself unsure, and five of them are complex ions, which we calculated in salts of our own choice."]}, "run_times": {"this_property": ["r²SCAN single point with electric field gradients (24 atoms, 540 k-points, spin-polarised): 4.7 min on 16 vCPUs (Intel Xeon).", "r²SCAN single point with electric field gradients on a coarser k-mesh as a check (24 atoms, 240 k-points, spin-polarised): 6.8 min on 16 vCPUs (Intel Xeon).", "r²SCAN single point (24 atoms, 240 k-points, spin-polarised): 96 s on 16 vCPUs (AMD EPYC).", "Together these used 3.5 vCPU-hours."]}}